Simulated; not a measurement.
{"formula": "CuAs2O6", "space_group": "C2/c", "property": "surface energy and band edges", "of": {"face": "(1 1 -1)", "termination": "O, with As at 0.35 Å beneath it as cut"}, "method": {"name": "r²SCAN on a slab", "program": "dft"}, "notes": ["The cut breaks 3.9 As–O (1.74 Å) and 3.9 Cu–O (2.21 Å) bonds per nm², for the two new faces together.", "The slab is bare and stoichiometric. A learned potential (PET-OMat) chose its cut and starting positions, from which r²SCAN relaxed it.", "The remaining notes are on the crystal's structure and ground state.", "r²SCAN can choose the wrong magnetic order, or give one to a crystal that really has none."], "caution": "Some of these results are doubtful; see the notes after them.", "structure": {"cell": {"a": 10.374, "b": 9.001, "c": 5.271, "beta": 111.12}, "sites": [["Cu", "4e", 0, 0.1022, 0.25], ["As", "8f", 0.218, 0.4011, 0.2546], ["O", "8f", 0.1101, 0.0789, 0.6311], ["O", "8f", 0.1439, 0.4966, 0.4563], ["O", "8f", 0.1552, 0.2324, 0.1987]], "relaxed_in": "r²SCAN", "starting_structure": "a calculated one from the Alexandria database", "slab": {"atoms": 54, "thickness_A": 13.5, "surface_cell": {"a": 6.87, "b": 7.43, "gamma": 93.6}}}, "values": {"surface_energy_J_per_m2": null, "ionisation_energy_eV": null, "electron_affinity_eV": null}, "ground_state": {"method": "r²SCAN", "program": "dft", "energy_above_hull_meV_per_atom": 28, "magnetic_order": "antiferromagnetic"}, "notes_on_the_results": {"notes": ["More than 3.5 Å below the face, neighbouring atoms move 0.5 Å against each other as the slab relaxes, so it may no longer be a piece of this crystal. So its figures are unreliable, and none is given as a value.", "The remaining notes are on the crystal's structure and ground state.", "The crystal lies 28 meV per atom above another structure of this formula, one from Alexandria in space group C2/m.", "Without a U, the gap in r²SCAN of a compound with moments on an open d shell can be several times too narrow."], "on_the_method": {"known_error": "None applies, since it gives no value."}}, "run_times": {"this_property": ["The learned potential PET-OMat, first guess at the structure, which DFT may not use (18 atoms): 9 s on 4 vCPUs (Intel Xeon).", "The learned potential PET-OMat, screening and relaxations of candidate slabs, 3 runs (at most 96 atoms): from 2.2 min (1 face) to 6.8 min (13 faces) on 16 vCPUs, summing to 12 min.", "r²SCAN relaxation in a fixed cell, 7 runs (spin-polarised, cell with vacuum): from 1.7 min (54 atoms, 12 k-points, 10 steps) to 8.1 min (90 atoms, 15 k-points, 10 steps) on 16 vCPUs, summing to 27 min.", "r²SCAN single point, 13 runs (spin-polarised): from 25 s (54 atoms, 8 k-points, cell with vacuum) to 8.0 min (90 atoms, 24 k-points, cell with vacuum) on 16 vCPUs, summing to 27 min.", "r²SCAN single point with band energies, 4 runs (spin-polarised): from 20 s (18 atoms, 90 k-points, bands at 1 k-point) to 6.5 min (90 atoms, 24 k-points, bands at 18 k-points, cell with vacuum) on 16 vCPUs, summing to 13 min.", "r²SCAN single point with band energies (18 atoms, 36 k-points, bands at 1 k-point, spin-polarised): 32 s on 4 vCPUs (Intel Xeon).", "HSE06 single point with band energies (18 atoms, 36 k-points, bands at 2 k-points, spin-polarised): 34 s on 16 vCPUs (AMD EPYC).", "HSE06 single point, 3 runs (spin-polarised, cell with vacuum): from 3.8 min (36 atoms, 12 k-points) to 8.8 min (54 atoms, 8 k-points) on 16 vCPUs (Intel Xeon), summing to 20 min.", "Together these used 27 vCPU-hours.", "These runs were for 4 cuts of its faces together."]}}